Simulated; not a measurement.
{"formula": "ZnSiAs2", "space_group": "I-42d", "property": "dielectric response", "method": {"name": "r²SCAN perturbation theory, at 0 K", "program": "dft", "known_error": "In our tests against measurements, in r²SCAN, electronic permittivities of main-group and closed-shell compounds were typically 4% too high (65 crystals), and static ones under 20 were 4% off (85, mostly measured at room temperature)."}, "notes": ["In our tests on crystals that have gaps under 1.5 eV and no Pb or Bi, the electronic permittivity was up to 40% off.", "The indices and the reflectance, at normal incidence, hold well below the gap and above the vibrations, and the polarisability is by Clausius and Mossotti's relation. A single permittivity is a mean over directions, and the single index and the reflectance follow from the mean electronic permittivity. The principal indices are listed lowest first, and the birefringence is their spread.", "Tensors have x along a and y in the plane of a and b, and a Born tensor is that of the atom at its site's listed position, with a row for each direction of the field.", "The listed frequencies are harmonic, at Γ and transverse, with each degenerate set given once. Stability away from Γ wasn't calculated.", "The static permittivity is for a cell that keeps its shape, so it leaves out any part from a piezoelectric strain.", "The remaining notes are on the crystal's structure and ground state.", "The gap in r²SCAN is typically 20 to 30% too narrow, by our tests."], "structure": {"cell": {"a": 5.606, "c": 10.926}, "sites": [["Zn", "4a", 0, 0, 0], ["Si", "4b", 0, 0, 0.5], ["As", "8d", 0.2628, 0.25, 0.125]], "relaxed_in": "r²SCAN", "starting_structure": "a calculated one from the Materials Project"}, "values": {"static_permittivity": 12.6, "electronic_permittivity": 11.0, "ionic_permittivity": 1.63, "refractive_index": 3.32, "principal_refractive_indices": [3.308, 3.308, 3.342], "birefringence": 0.034, "reflectance_below_the_gap": 0.288, "electronic_polarisability_Å3_per_formula_unit": 15.8, "static_permittivity_tensor": [[12.6, 0, 0], [0, 12.6, 0], [0, 0, 12.7]], "electronic_permittivity_tensor": [[10.9, 0, 0], [0, 10.9, 0], [0, 0, 11.2]], "born_charges_e": [{"site": "Zn", "mean": 1.79, "tensor": [[1.89, 0.07, 0], [-0.07, 1.89, 0], [0, 0, 1.59]]}, {"site": "Si", "mean": 1.87, "tensor": [[1.8, -0.18, 0], [0.18, 1.8, 0], [0, 0, 2.0]]}, {"site": "As", "mean": -1.83, "tensor": [[-1.79, 0, 0], [0, -1.9, 0.08], [0, -0.02, -1.79]]}], "infrared_active_frequencies_cm-1": [81, 115, 135, 205, 232, 242, 375, 378, 396], "permittivity_that_each_adds": [0.01, 0.02, 0.12, 0.3, 0.24, 0.21, 0.0, 0.27, 0.46], "other_optical_frequencies_cm-1": [113, 200, 202, 225, 240, 396], "highest_polar_longitudinal_frequency_cm-1": 408}, "measured": ["The measured refractive index is 3.2, for light of 11 μm polarised along c, by refraction in a prism (quoted by Durvasula and Murarka, GACIAC HB-84-01, 1984).", "The measured refractive index is 3.173, for light of 11 μm polarised in the basal plane, by refraction in a prism (quoted by Durvasula and Murarka, GACIAC HB-84-01, 1984).", "An index that is measured with visible or near-infrared light lies above its long-wavelength limit, and the more so the nearer the light is to the gap.", "Measured: electronic permittivity 10.475 (along c).", "Measured: electronic permittivity 10.308 (in the basal plane).", "Measured: refractive index 3.19 (chalcopyrite, at 10600 nm).", "Measured: refractive index 3.1 (experimental value quoted from a compilation)."], "ground_state": {"method": "r²SCAN", "program": "dft", "energy_above_hull_meV_per_atom": 0, "magnetic_order": "none"}, "notes_on_the_results": {"notes": ["Of the 1.63 that the ions add to the mean permittivity, 0.46 comes from the vibration at 396 cm⁻¹ (kinetic energy 80% Si and 20% As), 0.30 from that at 205 cm⁻¹ (60% Zn and 34% As) and 0.27 from that at 378 cm⁻¹ (72% Si and 28% As). The lowest vibration that adds 0.1 or more is at 135 cm⁻¹ (65% As, 19% Zn and 16% Si), and adds 0.12. The polar vibrations' mean frequency, weighted by what each adds and taken over inverse squares, is 246 cm⁻¹. That leaves out those under 135 cm⁻¹, which together add only 0.03.", "The lowest optical vibration's kinetic energy is 51% Zn and 46% As, and the highest one's 92% Si."]}, "run_times": {"this_property": ["r²SCAN DFPT Γ-point phonons, permittivity and Born charges with their ground state (8 atoms, 147 k-points, 1,560-point k-mesh for the field's response in a reduced basis): 15 min on 16 vCPUs (Intel Xeon)."]}}